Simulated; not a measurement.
{"formula": "Au4Si", "space_group": "C222_1", "property": "Bader charges", "method": {"name": "r²SCAN, with Bader's analysis of the density", "program": "our DFT code", "known_error": "In our tests on over 100 crystals, our DFT code's and VASP's mean charges of an element differed by 0.01 e in the median, and by about 0.3 e at most, in perchlorates, where our DFT code's match a calculation with all the electrons."}, "notes": ["A Bader charge is not an oxidation state: in a salt it's usually smaller, and in an alloy it also counts how the atoms share the space.", "Our own script averages the atoms' charges, and gives any maximum of the density on a bond between two like atoms of a non-metal or metalloid to those atoms.", "Electrons between the atoms, as in an electride, count as an atom's unless the density has a maximum there.", "The values leave out spin–orbit coupling."], "structure": {"cell": {"a": 5.979, "b": 7.811, "c": 7.854}, "sites": [["Au", "8c", 0.2132, 0.1803, 0.0077], ["Au", "8c", 0.2271, 0.0005, 0.3218], ["Si", "4b", 0, 0.726, 0.25]], "relaxed_in": "r²SCAN", "starting_structure": "a calculated one from the Open Quantum Materials Database"}, "values": {"mean_charges_e": {"Au": -0.24, "Si": 0.97}, "mean_basin_volumes_Å3": {"Au": 20.3, "Si": 10.3}}, "ground_state": {"method": "r²SCAN", "program": "our DFT code", "energy_above_hull_meV_per_atom": 0, "magnetic_order": "none"}, "run_times": {"this_property": ["Our DFT code, r²SCAN single point with Bader charges (10 atoms, 500 k-points): 80 s on 4 vCPUs (Intel Xeon)."]}}